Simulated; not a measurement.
{"subject": "A step of wet etching: the Ge–Ge bond of Ge(OH)₃–GeH₃, attacked in water by water, with 3 further water molecules", "context": "The cluster is a free molecule that stands for one site of germanium, with no lattice to hold it. The etchant is met in rinses and every aqueous bath. Clusters and etchants are crossed systematically, so this needn't be a workable etch, and one step's rate isn't a film's etch rate.", "cluster_smiles": "[OH][Ge:1]([OH])([OH])[GeH3:2]", "etchant_smiles": "[OH2:3]", "numbered_atoms": "1 is the centre, 2 leaves it, and 3 or an atom like it attacks. Protons on N, O, S and halogens are free to move, so the names are of the starting forms.", "total_charge": 0, "method": {"search": "A learned potential (OrbMol-v2), with a correction for the solvent that we fitted to DFT, searched at random for the complexes, intermediates and saddles, with protons passing directly or by way of the other molecules. It kept only paths on which the named etchant breaks the named bond, though a water may bind the centre too, and which leave the cluster's other bonds whole. So an attack by another of the molecules, on another bond or on a capping group may be faster. Most of that search ran on a quicker network that we taught to copy the potential, which then refined the lowest. All structures are closed shells, so no path by way of radicals, or of the solid's own electrons and holes, was searched.", "structures_and_vibrations": "B3LYP-D4 in PySCF, in a C-PCM continuum of water with SMD's radii (but at least 2 Å for metals), then converged the lowest candidates, followed each saddle downhill to both its ends by relaxations in short steps, and gave the vibrations, by differences of its forces. Its basis is def2-SVP on H to F, and def2-TZVP on heavier atoms without the main groups' f functions, with diffuse functions on N, chalcogens and halogens. Every structure, vibration and energy here is from DFT or beyond. ", "energies": "Final energies are single points by PySCF, in the def2-TZVPD basis with density fitting, in SMD's continuum of water at 25 °C, with SMD18's radii for Br and I and at least 2 Å for each metal. Elements past Kr have def2's scalar-relativistic core potentials, and there is no other relativity, no spin–orbit coupling and no counterpoise correction. The second continuum is C-PCM, with 1.2 times the van der Waals radii (1.32 Å for H, and at least 2.4 Å for metals) and no surface tensions. The values in a vacuum are on the same structures. There most ions with two or more negative charges don't bind their last electrons, which only the basis holds in. CCSD(T) is a composite estimate of its basis limit in a vacuum, with ωB97M-V's solvation energy added: Hartree–Fock in quadruple zeta, MP2's correlation extrapolated from triple and quadruple zeta (both by PySCF), and Psi4's DLPNO-CCSD(T) less its local MP2 in triple zeta, with its normal cut-offs, but for a tight one on pairs and looser ones on triples. The bases are jun-cc-pV(n+d)Z for H, B to F and Al to Cl, cc-pwCVnZ for the d block, and aug-cc-pwCVnZ less its highest diffuse shell for the heavier p block, with core potentials from Cu on. The d block's outer cores and the heavier p block's d shells are correlated, and other cores are frozen. On 14 small reactions of ours, the local approximation was 0.014 eV (0.6% of their mean size) from canonical CCSD(T) on average, and at most 0.04 eV (3%), and bound every complex a little too weakly.", "charges_and_bond_orders": "Charges, Wiberg's bond orders (both in intrinsic atomic orbitals) and frontier levels are ωB97M-V's in SMD. Atoms are numbered by their lines in that point's own structure, and angles are in degrees.", "free_energies": "A free energy adds to each method's energy the zero-point and thermal terms of a rigid rotor and harmonic oscillator, with Grimme's free-rotor entropy for soft modes, at 1 mol/L. Each state is the lowest arrangement that was found for it, with no symmetry number or entropy of conformers, so values are for one bond. Changes of conformer and of hydrogen bonds, the moves of protons away from an intermediate's centre or within the reactants' and products' complexes, and a metal's uptake of water are all taken to be fast.", "barriers_and_rates": "The barrier is the largest rise in free energy along the path, from the separate reactants, their complex, or any intermediate that is reached before that rise's top. B3LYP-D4, with estimated thermal terms, judges which minima off the path are so reached. But where such a minimum seemed deep enough to raise the barrier, and its way in lay within about 30 kJ/mol of that top, ωB97M-V at 25 °C settles it for all methods. Every method's barrier is along the path that is lowest by ωB97M-V, which needn't be its own lowest. Rates are Eyring's, with no tunnelling or recrossing. The continuum is that of pure water at 25 °C at every temperature, which is a rough stand-in for a hot or concentrated bath, and its own entropy is counted in the energy. Bringing molecules together costs a gas's entropy here, so a barrier from the separate reactants probably grows too fast with temperature, by roughly 15 kJ/mol in 100 K, and these rates give no reliable activation energy."}, "known_errors": "These calculations missed their check against measurements, in every method. On 31 measured rates of molecules in water, ωB97M-V's barriers are 13 kJ/mol (17%) off on average, which is over a hundredfold in rate. It orders 49 of 53 clearly different pairs of molecules' rates rightly, but its differences are about as far off as the measured ones are large. Against 19 etch rates of Si, Ge and their compounds, each taken as one site's barrier, it's 27 kJ/mol (30%) off, and orders only 16 of 21 clear pairs rightly, so it doesn't predict selectivities. Its 22 activation energies are 30 kJ/mol (51%) too low on average. No molecule tested an oxidation, fluoride's attack on Si, or any bond of Si or Ge but Si–O, and nothing tested HfO₂, ZrO₂, a low-k film or any III–V compound but AlN. For bonds of Ge, ωB97M-V rightly makes SiGe slower than Si in TMAH, but with a barrier 40 kJ/mol (46%) too high. That of Ge in H₂O₂ is 57 (83%) too high, which wrongly makes it slower than Si there, though it really etches far faster. In our own tests, three new searches in place of the one, with an earlier and less thorough way of following them up, moved 102 barriers by 4 kJ/mol (6%) on average, 13 of them by over 10, and by at most 26. Converging and vibrating the structures again in a triple-zeta basis on every atom moved 21 smaller cases' barriers by 1.2 kJ/mol (1.4%) on average, and by at most 4. The forces leave out the grid's response. Adding it, on a finer grid, moved 34 structures' free energies by 0.3 kJ/mol on average (0.4% of a typical barrier), and by at most 3.", "separate_reactants": {"about": "The zero of every level is the cluster alone at 1 mol/L, and the etchant together with its waters at 13.8 mol/L, which is pure water's 55.3 shared among such clusters, each in the continuum.", "cluster": {"centre": "Ge2", "centre's_charge": 1.37, "centre's_neighbours": [{"atoms": "Ge2–Ge5", "group": "GeH₃, which leaves", "length_ang": 2.442, "bond_order": 0.9, "charge": 0.26}, {"atoms": "Ge2–O1", "group": "OH", "length_ang": 1.804, "bond_order": 0.75, "charge": -0.89, "hydrogen_bonds_accepted": 0, "angle_from_the_leaving_atom": 117}, {"atoms": "Ge2–O3", "group": "OH", "length_ang": 1.799, "bond_order": 0.76, "charge": -0.88, "hydrogen_bonds_accepted": 0, "angle_from_the_leaving_atom": 117}, {"atoms": "Ge2–O4", "group": "OH", "length_ang": 1.813, "bond_order": 0.73, "charge": -0.89, "hydrogen_bonds_accepted": 0, "angle_from_the_leaving_atom": 114}], "highest_filled_eV": -9.989, "lowest_empty_eV": 0.733}, "etchant_with_its_waters": {"molecules": "4 H₂O", "highest_filled_eV": -11.552}}, "mechanism": "associative: the centre takes a new group, and the bond breaks afterwards", "lowest_path_found": [{"point": "the reactants' complex", "molecules": "Ge₂H₆O₃ + 4 H₂O", "free_energy_at_25_C_kJ_per_mol": {"ωB97M-V": 15.0, "PBE0-D3(BJ)": 10.8, "r²SCAN-D4": 9.8, "LC-ωPBE-D3(BJ)": 14.8, "ωB97M-V in C-PCM": 10.1}, "energy_without_thermal_terms_by_ωB97M-V_kJ_per_mol": -35.8, "centre": "Ge2", "centre's_charge": 1.34, "centre's_neighbours": [{"atoms": "Ge2–Ge5", "group": "GeH₃, which leaves", "length_ang": 2.435, "bond_order": 0.91, "charge": 0.28}, {"atoms": "Ge2–O1", "group": "OH", "length_ang": 1.804, "bond_order": 0.76, "charge": -0.88, "hydrogen_bonds_accepted": 0, "angle_from_the_leaving_atom": 118}, {"atoms": "Ge2–O3", "group": "OH", "length_ang": 1.804, "bond_order": 0.74, "charge": -0.86, "hydrogen_bonds_accepted": 1, "angle_from_the_leaving_atom": 116}, {"atoms": "Ge2–O4", "group": "OH", "length_ang": 1.809, "bond_order": 0.74, "charge": -0.87, "hydrogen_bonds_accepted": 1, "angle_from_the_leaving_atom": 109}]}, {"point": "saddle 1", "what": "Between the two ends of its descents, Ge2–O7 forms, H17 moves from O6 to O9 and H18 moves from O7 to O6.", "unstable_mode_per_cm": "724i", "that_mode_mostly_changes": ["O6–H17", "O9–H17"], "free_energy_at_25_C_kJ_per_mol": {"ωB97M-V": 85.3, "PBE0-D3(BJ)": 77.2, "r²SCAN-D4": 66.2, "LC-ωPBE-D3(BJ)": 82.9, "ωB97M-V in C-PCM": 88.3}, "energy_without_thermal_terms_by_ωB97M-V_kJ_per_mol": 38.7, "note": "By ωB97M-V, with the thermal terms, it lies under a neighbouring minimum, and so is no barrier from that side.", "centre": "Ge2", "centre's_charge": 1.35, "centre's_neighbours": [{"atoms": "Ge2–Ge5", "group": "GeH₃, which leaves", "length_ang": 2.446, "bond_order": 0.88, "charge": 0.21}, {"atoms": "Ge2–O1", "group": "OH", "length_ang": 1.933, "bond_order": 0.55, "charge": -0.96, "hydrogen_bonds_accepted": 0, "angle_from_the_leaving_atom": 96}, {"atoms": "Ge2–O3", "group": "OH", "length_ang": 1.86, "bond_order": 0.63, "charge": -0.85, "hydrogen_bonds_accepted": 1, "angle_from_the_leaving_atom": 120}, {"atoms": "Ge2–O4", "group": "OH", "length_ang": 1.828, "bond_order": 0.71, "charge": -0.9, "hydrogen_bonds_accepted": 0, "angle_from_the_leaving_atom": 126}, {"atoms": "Ge2–O7", "group": "OH", "length_ang": 1.98, "bond_order": 0.48, "charge": -0.86, "hydrogen_bonds_accepted": 1, "angle_from_the_leaving_atom": 91}], "other_changing_bonds": [{"atoms": "O6–H17", "length_ang": 1.215, "bond_order": 0.42}, {"atoms": "O6–H18", "length_ang": 1.063, "bond_order": 0.59}, {"atoms": "O7–H18", "length_ang": 1.435, "bond_order": 0.25}, {"atoms": "O9–H17", "length_ang": 1.205, "bond_order": 0.42}]}, {"point": "intermediate 1", "what": "an adduct", "molecules": "Ge₂H₇O₄⁻ + H₃O⁺ + 2 H₂O", "free_energy_at_25_C_kJ_per_mol": {"ωB97M-V": 90.5, "PBE0-D3(BJ)": 84.1, "r²SCAN-D4": 71.8, "LC-ωPBE-D3(BJ)": 91.8, "ωB97M-V in C-PCM": 87.6}, "energy_without_thermal_terms_by_ωB97M-V_kJ_per_mol": 28.2, "centre": "Ge2", "centre's_charge": 1.33, "centre's_neighbours": [{"atoms": "Ge2–Ge5", "group": "GeH₃, which leaves", "length_ang": 2.444, "bond_order": 0.9, "charge": 0.23}, {"atoms": "Ge2–O1", "group": "OH", "length_ang": 1.967, "bond_order": 0.5, "charge": -0.89, "hydrogen_bonds_accepted": 1, "angle_from_the_leaving_atom": 94}, {"atoms": "Ge2–O3", "group": "OH", "length_ang": 1.849, "bond_order": 0.67, "charge": -0.85, "hydrogen_bonds_accepted": 1, "angle_from_the_leaving_atom": 125}, {"atoms": "Ge2–O4", "group": "OH", "length_ang": 1.875, "bond_order": 0.61, "charge": -0.82, "hydrogen_bonds_accepted": 1, "angle_from_the_leaving_atom": 121}, {"atoms": "Ge2–O7", "group": "OH", "length_ang": 1.915, "bond_order": 0.58, "charge": -0.95, "hydrogen_bonds_accepted": 0, "angle_from_the_leaving_atom": 93}]}, {"point": "saddle 2", "what": "Between the two ends of its descents, Ge2–Ge5 breaks.", "unstable_mode_per_cm": "65i", "that_mode_mostly_changes": ["Ge2–Ge5"], "free_energy_at_25_C_kJ_per_mol": {"ωB97M-V": 156.9, "PBE0-D3(BJ)": 149.9, "r²SCAN-D4": 143.3, "LC-ωPBE-D3(BJ)": 169.7, "ωB97M-V in C-PCM": 159.6}, "energy_without_thermal_terms_by_ωB97M-V_kJ_per_mol": 103.9, "centre": "Ge2", "centre's_charge": 1.76, "centre's_neighbours": [{"atoms": "Ge2–Ge5", "group": "GeH₃, which leaves", "length_ang": 3.517, "bond_order": 0.09, "charge": -0.4}, {"atoms": "Ge2–O1", "group": "OH", "length_ang": 1.774, "bond_order": 0.79, "charge": -0.85, "hydrogen_bonds_accepted": 0, "angle_from_the_leaving_atom": 81}, {"atoms": "Ge2–O3", "group": "OH", "length_ang": 1.786, "bond_order": 0.75, "charge": -0.83, "hydrogen_bonds_accepted": 1, "angle_from_the_leaving_atom": 75}, {"atoms": "Ge2–O4", "group": "OH", "length_ang": 1.78, "bond_order": 0.76, "charge": -0.83, "hydrogen_bonds_accepted": 1, "angle_from_the_leaving_atom": 173}, {"atoms": "Ge2–O7", "group": "OH", "length_ang": 1.797, "bond_order": 0.71, "charge": -0.83, "hydrogen_bonds_accepted": 1, "angle_from_the_leaving_atom": 71}]}, {"point": "intermediate 2", "what": "an intermediate with the bond broken and a new group on the centre", "molecules": "GeH₄O₄ + GeH₃⁻ + H₃O⁺ + 2 H₂O", "free_energy_at_25_C_kJ_per_mol": {"ωB97M-V": 155.3, "PBE0-D3(BJ)": 147.6, "r²SCAN-D4": 139.3, "LC-ωPBE-D3(BJ)": 167.7, "ωB97M-V in C-PCM": 162.9}, "energy_without_thermal_terms_by_ωB97M-V_kJ_per_mol": 102.5, "centre": "Ge2", "centre's_charge": 1.78, "centre's_neighbours": [{"atoms": "Ge2–Ge5", "group": "GeH₃, which leaves", "length_ang": 4.201, "bond_order": 0, "charge": -0.35}, {"atoms": "Ge2–O1", "group": "OH", "length_ang": 1.765, "bond_order": 0.8, "charge": -0.88, "hydrogen_bonds_accepted": 0, "angle_from_the_leaving_atom": 76}, {"atoms": "Ge2–O3", "group": "OH", "length_ang": 1.789, "bond_order": 0.74, "charge": -0.84, "hydrogen_bonds_accepted": 1, "angle_from_the_leaving_atom": 145}, {"atoms": "Ge2–O4", "group": "OH", "length_ang": 1.772, "bond_order": 0.8, "charge": -0.86, "hydrogen_bonds_accepted": 0, "angle_from_the_leaving_atom": 97}, {"atoms": "Ge2–O6", "group": "OH", "length_ang": 1.782, "bond_order": 0.75, "charge": -0.83, "hydrogen_bonds_accepted": 1, "angle_from_the_leaving_atom": 47}]}, {"point": "saddle 3", "what": "Between the two ends of its descents, H16 moves from O6 to Ge5 and H17 moves from O8 to O6.", "unstable_mode_per_cm": "1296i", "that_mode_mostly_changes": ["O6–H16", "Ge5–H16"], "free_energy_at_25_C_kJ_per_mol": {"ωB97M-V": 160.3, "PBE0-D3(BJ)": 147.6, "r²SCAN-D4": 133.3, "LC-ωPBE-D3(BJ)": 165.1, "ωB97M-V in C-PCM": 162.7}, "energy_without_thermal_terms_by_ωB97M-V_kJ_per_mol": 121.1, "centre": "Ge2", "centre's_charge": 1.76, "centre's_neighbours": [{"atoms": "Ge2–Ge5", "group": "GeH₃, which leaves", "length_ang": 4.111, "bond_order": 0, "charge": -0.12}, {"atoms": "Ge2–O1", "group": "OH", "length_ang": 1.775, "bond_order": 0.78, "charge": -0.89, "hydrogen_bonds_accepted": 0, "angle_from_the_leaving_atom": 79}, {"atoms": "Ge2–O3", "group": "OH", "length_ang": 1.8, "bond_order": 0.72, "charge": -0.84, "hydrogen_bonds_accepted": 1, "angle_from_the_leaving_atom": 146}, {"atoms": "Ge2–O4", "group": "OH", "length_ang": 1.779, "bond_order": 0.78, "charge": -0.87, "hydrogen_bonds_accepted": 0, "angle_from_the_leaving_atom": 98}, {"atoms": "Ge2–O6", "group": "OH", "length_ang": 1.759, "bond_order": 0.82, "charge": -0.9, "hydrogen_bonds_accepted": 1, "angle_from_the_leaving_atom": 44}], "other_changing_bonds": [{"atoms": "Ge5–H16", "length_ang": 1.858, "bond_order": 0.54}, {"atoms": "O6–H16", "length_ang": 1.24, "bond_order": 0.39}, {"atoms": "O6–H17", "length_ang": 1.464, "bond_order": 0.23}, {"atoms": "O8–H17", "length_ang": 1.059, "bond_order": 0.6}]}, {"point": "the products' complex", "molecules": "GeH₄O₄ + GeH₄ + 3 H₂O", "free_energy_at_25_C_kJ_per_mol": {"ωB97M-V": 17.6, "PBE0-D3(BJ)": 25.7, "r²SCAN-D4": 16.0, "LC-ωPBE-D3(BJ)": 17.9, "ωB97M-V in C-PCM": 13.4}, "energy_without_thermal_terms_by_ωB97M-V_kJ_per_mol": -25.0, "centre": "Ge2", "centre's_charge": 1.78, "centre's_neighbours": [{"atoms": "Ge2–Ge5", "group": "GeH₄, which leaves", "length_ang": 4.185, "bond_order": 0, "charge": 0.39}, {"atoms": "Ge2–O1", "group": "OH", "length_ang": 1.772, "bond_order": 0.79, "charge": -0.86, "hydrogen_bonds_accepted": 0}, {"atoms": "Ge2–O3", "group": "OH", "length_ang": 1.795, "bond_order": 0.71, "charge": -0.84, "hydrogen_bonds_accepted": 1}, {"atoms": "Ge2–O4", "group": "OH", "length_ang": 1.766, "bond_order": 0.81, "charge": -0.89, "hydrogen_bonds_accepted": 0}, {"atoms": "Ge2–O6", "group": "OH", "length_ang": 1.766, "bond_order": 0.79, "charge": -0.89, "hydrogen_bonds_accepted": 0}]}], "barrier": {"at_25_C_kJ_per_mol": {"ωB97M-V": 160.3, "PBE0-D3(BJ)": 149.9, "r²SCAN-D4": 143.3, "LC-ωPBE-D3(BJ)": 169.7, "ωB97M-V in C-PCM": 162.9}, "range_over_the_methods_kJ_per_mol": 26.4, "that_range_as_percent_of_ωB97M-V's_barrier": 16, "by_ωB97M-V_it_runs": "from the separate reactants to saddle 3", "its_parts_by_ωB97M-V_kJ_per_mol": {"energy_in_a_vacuum": 126.5, "the_continuum": -5.3, "zero_point_energy": -9.2, "thermal_enthalpy": -4.2, "minus_T_times_entropy": 52.6}, "the_same_rise_by_the_structures'_B3LYP-D4_kJ_per_mol": 159.3}, "rates": [{"celsius": 25, "barrier_by_ωB97M-V_kJ_per_mol": 160.3, "log10_of_the_rate_per_second_in_pure_water": {"ωB97M-V": -15.3, "PBE0-D3(BJ)": -13.5, "r²SCAN-D4": -12.3, "LC-ωPBE-D3(BJ)": -16.9, "ωB97M-V in C-PCM": -15.7}}, {"celsius": 80, "barrier_by_ωB97M-V_kJ_per_mol": 170.3, "log10_of_the_rate_per_second_in_pure_water": {"ωB97M-V": -12.3, "PBE0-D3(BJ)": -10.8, "r²SCAN-D4": -9.8, "LC-ωPBE-D3(BJ)": -13.7, "ωB97M-V in C-PCM": -12.7}}, {"celsius": 160, "barrier_by_ωB97M-V_kJ_per_mol": 185.0, "log10_of_the_rate_per_second_in_pure_water": {"ωB97M-V": -9.4, "PBE0-D3(BJ)": -8.1, "r²SCAN-D4": -7.3, "LC-ωPBE-D3(BJ)": -10.5, "ωB97M-V in C-PCM": -9.6}}], "another_path": {"mechanism": "direct: no adduct of the new group was found to lie on the path", "points": ["the reactants' complex", {"point": "saddle 4", "what": "Between the two ends of its descents, Ge2–O7 forms, Ge2–Ge5 breaks and H18 moves from O7 to O8.", "unstable_mode_per_cm": "52i", "that_mode_mostly_changes": ["Ge2–Ge5"], "free_energy_at_25_C_kJ_per_mol": {"ωB97M-V": 155.6, "PBE0-D3(BJ)": 148.8, "r²SCAN-D4": 142.0, "LC-ωPBE-D3(BJ)": 168.7, "ωB97M-V in C-PCM": 157.5}, "energy_without_thermal_terms_by_ωB97M-V_kJ_per_mol": 104.2, "centre": "Ge2", "centre's_charge": 1.76, "centre's_neighbours": [{"atoms": "Ge2–Ge5", "group": "GeH₃, which leaves", "length_ang": 3.545, "bond_order": 0.08, "charge": -0.39}, {"atoms": "Ge2–O1", "group": "OH", "length_ang": 1.781, "bond_order": 0.76, "charge": -0.83, "hydrogen_bonds_accepted": 1, "angle_from_the_leaving_atom": 70}, {"atoms": "Ge2–O3", "group": "OH", "length_ang": 1.788, "bond_order": 0.74, "charge": -0.83, "hydrogen_bonds_accepted": 1, "angle_from_the_leaving_atom": 73}, {"atoms": "Ge2–O4", "group": "OH", "length_ang": 1.775, "bond_order": 0.79, "charge": -0.86, "hydrogen_bonds_accepted": 0, "angle_from_the_leaving_atom": 85}, {"atoms": "Ge2–O7", "group": "OH", "length_ang": 1.787, "bond_order": 0.74, "charge": -0.82, "hydrogen_bonds_accepted": 1, "angle_from_the_leaving_atom": 169}]}, "intermediate 2", "saddle 3", "the products' complex"], "barrier_at_25_C_kJ_per_mol": {"ωB97M-V": 160.3, "PBE0-D3(BJ)": 148.8, "r²SCAN-D4": 142.0, "LC-ωPBE-D3(BJ)": 168.7, "ωB97M-V in C-PCM": 162.9}}, "net_reaction": {"about": "That bond's reaction with the neutral reagent, between separate molecules in the continuum with no explicit water, each at 1 mol/L but for water, which is pure. Against eight measured equilibria, ωB97M-V's net reactions are 28 kJ/mol (109%) too favourable for the four in which HF replaces a borate's OH, and 6 (47%) off on average for the rest.", "smiles": "O + [OH][Ge]([OH])([OH])[GeH3] >> [GeH4] + [OH][Ge]([OH])([OH])[OH]", "free_energy_at_25_C_kJ_per_mol": {"ωB97M-V": -9.5, "PBE0-D3(BJ)": 0.4, "r²SCAN-D4": -10.1, "LC-ωPBE-D3(BJ)": -8.6, "CCSD(T)": -6.6, "ωB97M-V in C-PCM": -18.8}, "energy_without_thermal_terms_by_ωB97M-V_kJ_per_mol": 5.3}, "other_saddles_or_held_points": {"about": "These are the structures' own B3LYP-D4 energies, with no thermal terms, above the reactants' complex. None is on the paths above.", "list": [{"between": ["the reactants' complex", "an adduct"], "is_a_saddle": true, "energy_kJ_per_mol": 93.8, "changing_bonds_ang": ["Ge–O 3.05"]}, {"between": ["an adduct", "a side reaction's product"], "is_a_saddle": true, "energy_kJ_per_mol": 102.9, "changing_bonds_ang": ["Ge–O 2.78", "O–H 1.42", "O–H 1.20", "O–H 1.23", "O–H 1.08"]}, {"between": ["the reactants' complex", "an adduct"], "is_a_saddle": true, "energy_kJ_per_mol": 106.2, "changing_bonds_ang": ["O–H 1.26", "Ge–O 1.99", "O–H 1.56", "O–H 1.03", "O–H 1.16"]}, {"between": ["intermediate 2", "an intermediate with the bond broken and a new group on the centre"], "is_a_saddle": true, "energy_kJ_per_mol": 166.8, "changing_bonds_ang": ["O–H 1.23", "O–H 1.18"]}, {"between": ["the reactants' complex", "an intermediate with the bond broken and a new group on the centre"], "is_a_saddle": true, "energy_kJ_per_mol": 181.3, "changing_bonds_ang": ["Ge–Ge 3.45"]}]}, "starts_in_the_search": 8335, "series": ["Ge–GeH₃, with OH or GeH₃ on the centre, in which what changes is the number of GeH₃ groups on the centre", "Ge–GeH₃, with H or OH on the centre, in which what changes is the number of OH groups on the centre", "Ge–GeH₃, with OH or F on the centre, in which what changes is the number of F groups on the centre", "M(OH)₃–M′H₃, in which what changes is the elements M and M′", "Ge(OH)₃–GeH₃ with each etchant"], "structures_ang": {"the separate cluster": ["O -0.567 -2.142 0.263", "Ge 0.351 -0.594 0.139", "O 1.337 -0.820 1.627", "O 1.568 -0.811 -1.187", "Ge -0.968 1.454 -0.036", "H -1.269 -2.207 -0.403", "H 1.903 -0.053 1.808", "H 1.298 -0.361 -2.004", "H -2.002 1.441 1.099", "H -1.651 1.455 -1.410", "H -0.002 2.638 0.104"], "the reactants' complex": ["O 1.333 -0.827 2.205", "Ge 1.040 -0.389 0.480", "O -0.390 -1.456 0.214", "O 0.458 1.324 0.439", "Ge 2.876 -0.651 -1.097", "O -1.542 1.666 2.267", "O -0.663 1.731 -2.036", "O -2.428 -0.900 1.941", "O -1.304 -0.923 -2.299", "H 2.147 -0.429 2.552", "H -0.741 -1.341 -0.709", "H -0.266 1.490 1.102", "H 3.253 -2.139 -1.136", "H 4.054 0.204 -0.611", "H 2.375 -0.172 -2.467", "H -1.940 0.760 2.213", "H -2.237 2.267 1.961", "H -0.231 1.667 -1.148", "H 0.035 2.043 -2.633", "H -1.699 -1.172 1.326", "H -2.320 -1.460 2.724", "H -1.062 0.038 -2.308", "H -0.748 -1.330 -2.981"], "saddle 1": ["O -2.556 -1.084 0.942", "Ge -0.650 -0.888 1.196", "O -0.316 -1.820 -0.379", "O -0.802 -1.961 2.668", "Ge -0.646 1.558 1.208", "O 2.690 0.161 -0.236", "O 1.300 -0.917 1.535", "O -0.256 1.775 -2.694", "O 1.155 -0.399 -2.012", "H -2.872 -0.471 0.262", "H -1.169 -2.083 -0.760", "H -1.738 -2.184 2.793", "H -1.143 2.065 2.578", "H -1.623 2.074 0.129", "H 0.750 2.152 0.937", "H 2.691 1.117 -0.065", "H 1.957 -0.057 -1.179", "H 2.139 -0.282 0.558", "H 1.628 -1.815 1.701", "H -0.832 1.635 -3.462", "H -0.861 2.003 -1.969", "H 0.622 0.401 -2.284", "H 0.532 -0.980 -1.468"], "intermediate 1": ["O 0.247 1.107 -1.335", "Ge -0.855 0.646 0.227", "O -1.088 -0.988 -0.606", "O 0.708 0.742 1.258", "Ge -2.332 2.580 -0.009", "O 0.438 -2.936 0.470", "O -1.823 -0.031 1.734", "O 2.381 -0.326 -1.815", "O 2.281 -1.136 0.590", "H 0.500 2.043 -1.312", "H -0.716 -0.946 -1.501", "H 0.460 0.631 2.191", "H -1.529 3.801 -0.498", "H -3.415 2.259 -1.058", "H -3.023 2.929 1.324", "H -0.228 -2.286 0.113", "H 0.092 -3.222 1.330", "H 2.413 -0.899 -0.411", "H -1.548 -0.933 1.958", "H 2.160 -0.998 -2.478", "H 1.547 0.240 -1.703", "H 1.635 -1.930 0.598", "H 1.696 -0.347 0.933"], "saddle 2": ["O 2.580 1.609 0.125", "Ge 0.915 0.996 0.139", "O 0.484 -0.021 1.542", "O -0.128 2.413 0.404", "Ge 2.598 -2.051 -0.364", "O -1.998 -1.249 1.175", "O 0.374 0.283 -1.420", "O -2.196 -0.236 -1.155", "O -2.708 2.178 -0.530", "H 3.196 0.906 -0.150", "H 1.061 -0.811 1.574", "H 0.258 3.235 0.057", "H 4.167 -2.286 -0.229", "H 2.251 -3.506 -0.909", "H 2.265 -2.393 1.169", "H -1.869 -2.210 1.203", "H -1.123 -0.858 1.412", "H -1.220 -0.120 -1.389", "H 0.952 -0.512 -1.542", "H -2.509 0.726 -0.934", "H -2.180 -0.724 -0.243", "H -1.823 2.360 -0.128", "H -3.347 2.268 0.195"], "intermediate 2": ["O 1.557 -0.540 1.014", "Ge 0.320 -1.682 0.481", "O -0.912 -2.018 1.734", "O 1.259 -3.131 0.080", "Ge 1.206 0.502 -2.996", "O -0.694 -1.047 -0.838", "O 0.762 2.036 0.259", "O -1.687 1.193 0.099", "O -2.365 0.241 2.350", "H 1.301 0.396 0.836", "H -0.558 -2.522 2.486", "H 0.698 -3.896 -0.131", "H 2.690 0.124 -3.441", "H 0.810 1.209 -4.370", "H 1.646 1.879 -2.281", "H -0.119 -0.673 -1.594", "H -1.433 0.324 -0.358", "H 1.108 2.078 -0.659", "H 1.030 2.864 0.690", "H -1.991 0.899 1.050", "H -0.789 1.659 0.205", "H -1.981 0.707 3.110", "H -1.859 -0.605 2.274"], "saddle 3": ["O 1.591 -0.561 1.062", "Ge 0.321 -1.649 0.468", "O -0.884 -2.008 1.756", "O 1.250 -3.114 0.071", "Ge 1.129 0.509 -2.936", "O -0.619 -0.962 -0.850", "O 0.818 2.069 0.364", "O -1.633 1.164 0.029", "O -2.451 0.199 2.266", "H 1.359 0.382 0.901", "H -0.489 -2.450 2.526", "H 0.681 -3.862 -0.173", "H 2.479 -0.097 -3.478", "H 0.517 1.062 -4.278", "H 1.687 1.868 -2.336", "H 0.090 -0.447 -1.728", "H -1.288 0.259 -0.399", "H 1.192 2.176 -0.532", "H 1.058 2.872 0.852", "H -1.999 0.882 0.946", "H -0.774 1.660 0.202", "H -2.128 0.676 3.047", "H -1.909 -0.627 2.220"], "the products' complex": ["O 2.772 -1.531 -0.046", "Ge 1.054 -1.226 0.266", "O 0.826 0.083 1.473", "O 0.466 -2.777 0.870", "Ge 1.928 2.527 -1.367", "O 0.275 -0.669 -1.217", "O -1.478 1.580 1.305", "O -2.328 -0.233 -0.514", "O -2.245 -2.637 0.842", "H 3.250 -0.718 -0.280", "H 1.057 -0.194 2.375", "H -0.530 -2.795 0.883", "H 1.534 2.070 -2.781", "H 0.665 2.714 -0.511", "H 2.685 3.865 -1.458", "H 2.842 1.473 -0.721", "H -0.689 -0.489 -1.073", "H -1.231 2.420 0.887", "H -0.625 1.096 1.411", "H -2.155 0.510 0.123", "H -3.038 0.065 -1.103", "H -2.658 -3.331 0.306", "H -2.378 -1.803 0.330"], "saddle 4": ["O 0.452 1.451 0.628", "Ge 0.585 0.638 -0.951", "O 0.506 -1.147 -0.886", "O 1.879 1.238 -2.008", "Ge 3.211 -0.412 1.187", "O -1.947 -2.136 -0.133", "O -0.940 1.134 -1.738", "O -2.919 0.213 -0.261", "O -1.987 1.252 1.863", "H 1.256 1.156 1.130", "H 1.275 -1.515 -0.405", "H 2.759 1.061 -1.631", "H 2.888 -1.878 0.611", "H 3.480 -0.910 2.675", "H 4.735 -0.415 0.726", "H -2.282 -2.754 -0.801", "H -1.029 -1.903 -0.418", "H -2.279 0.615 -0.928", "H -0.979 0.911 -2.683", "H -2.640 0.646 0.639", "H -2.621 -0.778 -0.205", "H -2.332 2.135 2.070", "H -1.070 1.395 1.520"]}, "run_times": ["search by a learned potential (OrbMol-v2) plus a model of solvation, 3 runs (11 to 23 atoms): 94 to 1,218 s each on 16 vCPUs (AMD EPYC).", "convergence of saddles, with the descents to their ends, by B3LYP-D4 in C-PCM water, in PySCF, 11 runs (23 atoms): 83 to 1,094 s each on 8 vCPUs (AMD EPYC, Intel Xeon).", "relaxation of the lowest candidates by B3LYP-D4 in C-PCM water, in PySCF, 5 runs (23 atoms): 38 to 424 s each on 8 vCPUs (AMD EPYC, Intel Xeon).", "vibrations by B3LYP-D4 in C-PCM water, in PySCF, 8 runs (23 atoms): 497 to 752 s each on 16 vCPUs (AMD EPYC, Intel Xeon).", "relaxation of the lowest candidates by B3LYP-D4 in C-PCM water, in PySCF, 5 runs (3 to 12 atoms): 17 to 139 s each on 4 vCPUs (AMD EPYC, Intel Xeon).", "vibrations by B3LYP-D4 in C-PCM water, in PySCF, 5 runs (3 to 12 atoms): 7 to 235 s each on 4 vCPUs (AMD EPYC, Intel Xeon).", "search by a learned potential (OrbMol-v2) plus a model of solvation, 3 runs (3 to 9 atoms): 10 to 198 s each on 4 vCPUs (AMD EPYC, Intel Xeon).", "def2-TZVPD single points in PySCF, in four functionals in SMD water, and in ωB97M-V also in C-PCM and a vacuum, 13 runs (3 to 23 atoms): 18 to 723 s each on 4 vCPUs (AMD EPYC, Intel Xeon)."]}